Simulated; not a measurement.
{"material": "amorphous Y₀.₈Be₀.₂O₁.₄ on Si", "family": "amorphous insulators on silicon, germanium and other cubic channels", "design": {"channel": "Si", "host": "Y", "guest": "Be", "share": 0.2, "nitrogen": 0}, "what": "one periodic stack of amorphous Y₀.₈Be₀.₂O₁.₄ and Si(001), with two interfaces", "formula": "Be10Y40O86Si88", "method": "A stack is periodic, with two abrupt interfaces on Si(001), and has no native oxide, interlayer, hydrogen or fixed charge. The insulator has just enough extra anions to take the electrons of the faces' cut bonds. The insulator was melted and quenched between the faces by the learned potential PET-MAD, with every mass set to 25 u, under restraints that keep the channel whole, its back bonds free of anions, the anions apart and the film unpolarised. Then r²SCAN relaxed it for up to about eight steps at one k-point, with the channel's inner planes held, and lined up the two sides by the potentials at their atoms. The insulator's edges are medians over 6 cells of the glass alone, which PET-MAD quenched and r²SCAN relaxed. They are from PBE0 with 1/ε∞ of exact exchange, in one snapshot of PET-MAD's zero-point and 300 K vibrations. The channel's edges are HSE06's at r²SCAN's lattice, with the valence edge raised as spin–orbit coupling raises r²SCAN's. The code is our DFT code, but for the channel's lattice and spin–orbit shift and the glass's ε∞, which are VASP's.", "check_against_measurements": {"summary": "This method failed its check, against internal photoemission from one group on 12 channels and photoemission from seven groups on silicon. Between channels, a change in the insulator's conduction edge over the channel's valence edge was 0.68 eV off (root mean square), where 0.5 was allowed and predicting no change gives 0.70. A change of insulator was 0.69 eV off for electrons, against 0.64, and 0.87 for holes, against 0.92. Without silica, both were about twice as far off as predicting no change. Against internal photoemission, the conduction edges of insulators other than silica lay 0.5 eV too low on silicon, on average, and 0.5 eV too high on germanium. Barriers for holes were 0.7 eV too high on average, and Al₂O₃'s and HfO₂'s on silicon 0.9 to 2.3 eV too high. Nine of the alloy channels weren't compared, SiGe among them. The channel's gap, which the barrier for electrons subtracts, is unchecked, as are the density, the permittivity and the bonds.", "properties": {}}, "caveats": ["The potential feels no long-range field, and it sets where the ions near the interface end up, and so the interface's dipole. Melting eight pairs again in r²SCAN moved their mean barriers by up to 0.7 eV, and the standard errors leave that out.", "A stack has a gap if r²SCAN gives it over 0.3 eV at its one k-point. The others are averaged in, and the mean is unsound if they are the majority.", "By our own rule, a cell is partly crystallised if its cations' strongest Bragg peak is over half a perfect crystal's. Glassy ones have 0.15 to 0.4 of it, and some lie between.", "The hybrid's gaps of these glasses can miss those of real films by about 2 eV either way. Silica's is 9.9 eV against a measured 8.9 (Afanas'ev and Stesmans, 2000)."], "against_photoemission": "This very pair wasn't compared. In the check's Y₂O₃ on Si, the insulator's conduction edge over the channel's valence edge is 0.13 eV below the median of 2 series of measurements (whose values span 0.4 eV), and the barrier for holes is 0.14 eV below the median of 2 series of measurements (whose values span 0.8 eV). This design may miss by another amount.", "this_stack": {"electron_barrier_ev": 1.999, "hole_barrier_ev": 2.909, "r2scan_gap_at_one_k_point_ev": 1.197}, "mean_of_all_stacks": {"electron_barrier_ev": 2.03, "hole_barrier_ev": 2.875, "percent_with_a_gap": 90.0}, "partly_crystallised": false, "strongest_bragg_peak_of_the_cations": 0.147, "mean_atom_of_the_channel_faces": {"bonds_to_insulator_anions": 2.0, "bonds_to_insulator_cations": 0.0, "bonds_along_the_face": 0.0, "share_with_under_four_bonds": 0.0}, "largest_force_left_ev_angstrom": 0.053, "quench_ps": 13.8, "structure_from_learned_potential": {"lattice_angstrom": [[10.88, 0.0, 0.0], [0.0, 10.88, 0.0], [0.0, 0.0, 31.663]], "sites_fractional": [["Si", 0.0227, 0.0258, 0.4304], ["Si", 0.2228, 0.2383, 0.4296], ["Si", 0.9676, 0.4759, 0.4291], ["Si", 0.2729, 0.758, 0.4299], ["Si", 0.4695, 0.9791, 0.4338], ["Si", 0.766, 0.2634, 0.4291], ["Si", 0.5232, 0.5101, 0.4326], ["Si", 0.7197, 0.7318, 0.4299], ["Si", 0.1157, 0.3753, 0.3861], ["Si", 0.368, 0.1238, 0.3892], ["Si", 0.1258, 0.8724, 0.39], ["Si", 0.3802, 0.6184, 0.3876], ["Si", 0.623, 0.3699, 0.3875], ["Si", 0.8771, 0.1247, 0.3861], ["Si", 0.6148, 0.8762, 0.3879], ["Si", 0.8674, 0.6261, 0.388], ["Si", 0.9984, 0.2488, 0.3422], ["Si", 0.2476, 0.9975, 0.3446], ["Si", 0.9987, 0.7493, 0.3457], ["Si", 0.2483, 0.499, 0.3447], ["Si", 0.4964, 0.2463, 0.3451], ["Si", 0.7473, 0.9983, 0.3448], ["Si", 0.4977, 0.7482, 0.3434], ["Si", 0.747, 0.4983, 0.3439], ["Si", 0.125, 0.125, 0.3007], ["Si", 0.375, 0.375, 0.3007], ["Si", 0.125, 0.625, 0.3007], ["Si", 0.375, 0.875, 0.3007], ["Si", 0.625, 0.125, 0.3007], ["Si", 0.875, 0.375, 0.3007], ["Si", 0.625, 0.625, 0.3007], ["Si", 0.875, 0.875, 0.3007], ["Si", 0.0, 0.0, 0.2577], ["Si", 0.25, 0.25, 0.2577], ["Si", 0.0, 0.5, 0.2577], ["Si", 0.25, 0.75, 0.2577], ["Si", 0.5, 0.0, 0.2577], ["Si", 0.75, 0.25, 0.2577], ["Si", 0.5, 0.5, 0.2577], ["Si", 0.75, 0.75, 0.2577], ["Si", 0.125, 0.375, 0.2148], ["Si", 0.375, 0.125, 0.2148], ["Si", 0.125, 0.875, 0.2148], ["Si", 0.375, 0.625, 0.2148], ["Si", 0.625, 0.375, 0.2148], ["Si", 0.875, 0.125, 0.2148], ["Si", 0.625, 0.875, 0.2148], ["Si", 0.875, 0.625, 0.2148], ["Si", 0.0, 0.25, 0.1718], ["Si", 0.25, 0.0, 0.1718], ["Si", 0.0, 0.75, 0.1718], ["Si", 0.25, 0.5, 0.1718], ["Si", 0.5, 0.25, 0.1718], ["Si", 0.75, 0.0, 0.1718], ["Si", 0.5, 0.75, 0.1718], ["Si", 0.75, 0.5, 0.1718], ["Si", 0.125, 0.125, 0.1289], ["Si", 0.375, 0.375, 0.1289], ["Si", 0.125, 0.625, 0.1289], ["Si", 0.375, 0.875, 0.1289], ["Si", 0.625, 0.125, 0.1289], ["Si", 0.875, 0.375, 0.1289], ["Si", 0.625, 0.625, 0.1289], ["Si", 0.875, 0.875, 0.1289], ["Si", 0.0024, 0.0039, 0.0832], ["Si", 0.2529, 0.2449, 0.0865], ["Si", 0.9997, 0.5037, 0.0865], ["Si", 0.2503, 0.752, 0.0835], ["Si", 0.5076, 0.9954, 0.086], ["Si", 0.7543, 0.2466, 0.0839], ["Si", 0.5034, 0.5022, 0.0842], ["Si", 0.7516, 0.747, 0.0857], ["Si", 0.1258, 0.3753, 0.0466], ["Si", 0.3876, 0.1241, 0.0441], ["Si", 0.1347, 0.8867, 0.0387], ["Si", 0.3838, 0.6339, 0.0397], ["Si", 0.6396, 0.3821, 0.0415], ["Si", 0.8822, 0.1291, 0.0368], ["Si", 0.6351, 0.8739, 0.0416], ["Si", 0.882, 0.631, 0.0416], ["Si", 0.995, 0.2816, 0.9961], ["Si", 0.2899, 0.9909, 0.9954], ["Si", 0.9872, 0.7782, 0.9991], ["Si", 0.2716, 0.4788, 0.0061], ["Si", 0.4958, 0.2706, 0.0029], ["Si", 0.7741, 0.9787, 0.9959], ["Si", 0.4933, 0.7772, 0.9951], ["Si", 0.7827, 0.4876, 0.9974], ["Y", 0.6136, 0.4938, 0.8002], ["O", 0.0671, 0.2561, 0.9515], ["O", 0.6702, 0.0415, 0.6149], ["Y", 0.2787, 0.2624, 0.9432], ["O", 0.4991, 0.944, 0.6755], ["O", 0.3949, 0.6046, 0.5412], ["O", 0.0261, 0.7042, 0.8535], ["Be", 0.239, 0.2315, 0.5781], ["O", 0.0296, 0.4036, 0.7418], ["Y", 0.0388, 0.0071, 0.543], ["O", 0.7339, 0.5438, 0.9542], ["Y", 0.322, 0.0097, 0.8748], ["Be", 0.5159, 0.2994, 0.6004], ["O", 0.6954, 0.7309, 0.6356], ["O", 0.1963, 0.6852, 0.7094], ["O", 0.8602, 0.3752, 0.4423], ["Be", 0.8281, 0.3846, 0.6562], ["O", 0.2465, 0.3739, 0.5583], ["O", 0.8894, 0.8841, 0.9793], ["Y", 0.134, 0.2226, 0.7741], ["O", 0.2396, 0.6871, 0.4733], ["Y", 0.7966, 0.887, 0.6034], ["Y", 0.2074, 0.5015, 0.5065], ["O", 0.1046, 0.2045, 0.7039], ["O", 0.8645, 0.3813, 0.5691], ["O", 0.9246, 0.7086, 0.6609], ["Y", 0.324, 0.4024, 0.8337], ["O", 0.2264, 0.2796, 0.6292], ["Be", 0.2569, 0.9818, 0.7843], ["Y", 0.6429, 0.0933, 0.6823], ["O", 0.9907, 0.6836, 0.756], ["O", 0.4296, 0.7752, 0.7404], ["O", 0.7774, 0.2912, 0.879], ["O", 0.2768, 0.3074, 0.4709], ["O", 0.1783, 0.0618, 0.818], ["O", 0.0608, 0.5567, 0.5524], ["Y", 0.5777, 0.2541, 0.8857], ["Y", 0.8379, 0.751, 0.8163], ["Be", 0.7312, 0.9223, 0.7534], ["Y", 0.451, 0.0212, 0.608], ["Be", 0.5163, 0.5421, 0.5193], ["O", 0.4857, 0.2117, 0.6374], ["O", 0.0906, 0.9385, 0.691], ["O", 0.971, 0.3732, 0.6611], ["O", 0.812, 0.5375, 0.8155], ["Be", 0.1447, 0.7117, 0.7562], ["O", 0.3388, 0.1362, 0.5574], ["Y", 0.2361, 0.74, 0.8345], ["Y", 0.0986, 0.0857, 0.6449], ["O", 0.1929, 0.866, 0.8854], ["Y", 0.5163, 0.8173, 0.8015], ["O", 0.887, 0.3824, 0.9851], ["O", 0.3601, 0.4203, 0.6892], ["O", 0.7611, 0.8011, 0.4723], ["O", 0.642, 0.5704, 0.5381], ["O", 0.5014, 0.2361, 0.9531], ["Y", 0.3175, 0.4744, 0.6255], ["Y", 0.7518, 0.9996, 0.486], ["Be", 0.0549, 0.0796, 0.8387], ["O", 0.6018, 0.0604, 0.8635], ["O", 0.8246, 0.033, 0.5473], ["O", 0.2958, 0.0661, 0.7421], ["O", 0.3714, 0.8673, 0.4502], ["Y", 0.4725, 0.152, 0.7788], ["O", 0.5198, 0.0376, 0.4782], ["Y", 0.3308, 0.2173, 0.6885], ["O", 0.7564, 0.926, 0.701], ["Y", 0.3442, 0.7992, 0.5254], ["O", 0.0161, 0.5202, 0.4745], ["O", 0.5733, 0.2517, 0.5583], ["O", 0.4788, 0.8421, 0.5732], ["Y", 0.5478, 0.6523, 0.5953], ["O", 0.1238, 0.3576, 0.8335], ["Y", 0.2882, 0.8921, 0.7031], ["O", 0.3475, 0.2403, 0.8803], ["O", 0.9681, 0.4716, 0.8901], ["Y", 0.8516, 0.5555, 0.5313], ["Y", 0.5761, 0.407, 0.6796], ["Y", 0.5858, 0.7713, 0.696], ["O", 0.4831, 0.4582, 0.4794], ["O", 0.3857, 0.8796, 0.9848], ["O", 0.5696, 0.463, 0.8791], ["O", 0.5393, 0.3087, 0.8162], ["O", 0.6423, 0.0279, 0.7711], ["O", 0.0881, 0.175, 0.5751], ["Y", 0.4816, 0.6377, 0.8908], ["Y", 0.9755, 0.2715, 0.8828], ["O", 0.8634, 0.929, 0.7784], ["Y", 0.7814, 0.0679, 0.8236], ["O", 0.6722, 0.7047, 0.8628], ["O", 0.5141, 0.4377, 0.6109], ["O", 0.2226, 0.4781, 0.9574], ["O", 0.1948, 0.8444, 0.7739], ["Y", 0.7697, 0.5072, 0.8883], ["O", 0.8726, 0.7246, 0.5674], ["O", 0.2002, 0.5937, 0.7861], ["O", 0.2849, 0.0326, 0.6482], ["O", 0.8252, 0.9066, 0.8658], ["O", 0.4531, 0.6429, 0.6581], ["O", 0.1339, 0.5584, 0.6317], ["O", 0.128, 0.1274, 0.4449], ["O", 0.9597, 0.1667, 0.8169], ["O", 0.7181, 0.1941, 0.4708], ["O", 0.4482, 0.8326, 0.8716], ["Y", 0.7537, 0.2101, 0.5813], ["O", 0.7014, 0.0085, 0.9534], ["O", 0.3873, 0.974, 0.809], ["O", 0.4513, 0.6141, 0.8126], ["O", 0.0401, 0.7286, 0.9539], ["O", 0.0339, 0.0713, 0.8861], ["O", 0.743, 0.2711, 0.6522], ["O", 0.2834, 0.5783, 0.8772], ["O", 0.6848, 0.7804, 0.7648], ["Be", 0.7989, 0.6431, 0.6512], ["Y", 0.6412, 0.8911, 0.9008], ["Y", 0.3652, 0.5807, 0.7349], ["Y", 0.0371, 0.5664, 0.6928], ["Be", 0.0281, 0.3192, 0.702], ["Y", 0.4415, 0.224, 0.5084], ["O", 0.1693, 0.8461, 0.5514], ["O", 0.567, 0.5249, 0.7352], ["Y", 0.9425, 0.8515, 0.7174], ["Y", 0.0031, 0.8823, 0.9025], ["O", 0.5479, 0.7405, 0.9494], ["O", 0.2687, 0.0614, 0.9504], ["Y", 0.0544, 0.3865, 0.5936], ["O", 0.3741, 0.366, 0.9995], ["O", 0.9889, 0.939, 0.6068], ["O", 0.6218, 0.6216, 0.4424], ["O", 0.9586, 0.9892, 0.475], ["Y", 0.0559, 0.7226, 0.5947], ["O", 0.3143, 0.3055, 0.7742], ["Y", 0.0162, 0.5108, 0.8035], ["O", 0.5303, 0.2277, 0.7181], ["O", 0.768, 0.5104, 0.6633], ["Y", 0.1095, 0.5841, 0.9126]]}, "structure_after_r2scan": {"lattice_angstrom": [[10.88, 0.0, 0.0], [0.0, 10.88, 0.0], [0.0, 0.0, 31.663]], "sites_fractional": [["Si", 0.0199, 0.0271, 0.4305], ["Si", 0.2202, 0.2384, 0.4298], ["Si", 0.9649, 0.4751, 0.429], ["Si", 0.2704, 0.758, 0.4296], ["Si", 0.4662, 0.979, 0.4338], ["Si", 0.7647, 0.2628, 0.4285], ["Si", 0.5212, 0.5124, 0.4322], ["Si", 0.7185, 0.7321, 0.4299], ["Si", 0.1148, 0.376, 0.3864], ["Si", 0.3665, 0.1247, 0.3895], ["Si", 0.123, 0.8727, 0.3905], ["Si", 0.3785, 0.6195, 0.3875], ["Si", 0.6212, 0.3705, 0.3876], ["Si", 0.8768, 0.1254, 0.3856], ["Si", 0.6136, 0.877, 0.3883], ["Si", 0.8665, 0.6265, 0.3882], ["Si", 0.9989, 0.2492, 0.342], ["Si", 0.2466, 0.9969, 0.3448], ["Si", 0.998, 0.7488, 0.3455], ["Si", 0.2478, 0.4986, 0.3445], ["Si", 0.496, 0.2461, 0.3449], ["Si", 0.7468, 0.9981, 0.3448], ["Si", 0.4975, 0.7482, 0.3433], ["Si", 0.7466, 0.4983, 0.344], ["Si", 0.125, 0.125, 0.3007], ["Si", 0.375, 0.375, 0.3007], ["Si", 0.125, 0.625, 0.3007], ["Si", 0.375, 0.875, 0.3007], ["Si", 0.625, 0.125, 0.3007], ["Si", 0.875, 0.375, 0.3007], ["Si", 0.625, 0.625, 0.3007], ["Si", 0.875, 0.875, 0.3007], ["Si", 0.0, 0.0, 0.2577], ["Si", 0.25, 0.25, 0.2577], ["Si", 0.0, 0.5, 0.2577], ["Si", 0.25, 0.75, 0.2577], ["Si", 0.5, 0.0, 0.2577], ["Si", 0.75, 0.25, 0.2577], ["Si", 0.5, 0.5, 0.2577], ["Si", 0.75, 0.75, 0.2577], ["Si", 0.125, 0.375, 0.2148], ["Si", 0.375, 0.125, 0.2148], ["Si", 0.125, 0.875, 0.2148], ["Si", 0.375, 0.625, 0.2148], ["Si", 0.625, 0.375, 0.2148], ["Si", 0.875, 0.125, 0.2148], ["Si", 0.625, 0.875, 0.2148], ["Si", 0.875, 0.625, 0.2148], ["Si", 0.0, 0.25, 0.1718], ["Si", 0.25, 0.0, 0.1718], ["Si", 0.0, 0.75, 0.1718], ["Si", 0.25, 0.5, 0.1718], ["Si", 0.5, 0.25, 0.1718], ["Si", 0.75, 0.0, 0.1718], ["Si", 0.5, 0.75, 0.1718], ["Si", 0.75, 0.5, 0.1718], ["Si", 0.125, 0.125, 0.1289], ["Si", 0.375, 0.375, 0.1289], ["Si", 0.125, 0.625, 0.1289], ["Si", 0.375, 0.875, 0.1289], ["Si", 0.625, 0.125, 0.1289], ["Si", 0.875, 0.375, 0.1289], ["Si", 0.625, 0.625, 0.1289], ["Si", 0.875, 0.875, 0.1289], ["Si", 0.0015, 0.0035, 0.0833], ["Si", 0.2524, 0.2449, 0.0869], ["Si", 0.9994, 0.5029, 0.0869], ["Si", 0.2501, 0.7519, 0.084], ["Si", 0.5066, 0.9955, 0.086], ["Si", 0.7536, 0.247, 0.084], ["Si", 0.5029, 0.5014, 0.0842], ["Si", 0.7508, 0.7472, 0.0859], ["Si", 0.124, 0.373, 0.047], ["Si", 0.3846, 0.1237, 0.0443], ["Si", 0.133, 0.8846, 0.0392], ["Si", 0.3813, 0.6325, 0.0401], ["Si", 0.6374, 0.381, 0.0412], ["Si", 0.8792, 0.1276, 0.0368], ["Si", 0.6323, 0.8722, 0.0417], ["Si", 0.8802, 0.6293, 0.0423], ["Si", 0.9917, 0.2805, 0.9968], ["Si", 0.2861, 0.9895, 0.9964], ["Si", 0.9851, 0.7758, 0.0002], ["Si", 0.268, 0.4776, 0.0069], ["Si", 0.4915, 0.2695, 0.0031], ["Si", 0.7708, 0.9762, 0.9963], ["Si", 0.4895, 0.7755, 0.996], ["Si", 0.781, 0.4879, 0.9979], ["Y", 0.6014, 0.4914, 0.8006], ["O", 0.0604, 0.2528, 0.9517], ["O", 0.6598, 0.0406, 0.6155], ["Y", 0.272, 0.2594, 0.9442], ["O", 0.4886, 0.944, 0.6765], ["O", 0.3862, 0.6048, 0.5416], ["O", 0.0133, 0.7006, 0.8545], ["Be", 0.2282, 0.2313, 0.5787], ["O", 0.015, 0.4, 0.7424], ["Y", 0.0289, 0.0053, 0.5436], ["O", 0.7344, 0.5447, 0.9543], ["Y", 0.3108, 0.0065, 0.8752], ["Be", 0.5052, 0.2979, 0.601], ["O", 0.6837, 0.7299, 0.6361], ["O", 0.1828, 0.6835, 0.71], ["O", 0.8583, 0.3742, 0.4428], ["Be", 0.8166, 0.3832, 0.6561], ["O", 0.2342, 0.3735, 0.5594], ["O", 0.8869, 0.8816, 0.9812], ["Y", 0.1223, 0.2188, 0.7743], ["O", 0.2363, 0.6871, 0.4732], ["Y", 0.7847, 0.8855, 0.6033], ["Y", 0.1996, 0.5019, 0.5071], ["O", 0.0939, 0.2028, 0.7042], ["O", 0.8526, 0.3819, 0.5701], ["O", 0.9127, 0.7065, 0.6617], ["Y", 0.312, 0.3995, 0.8333], ["O", 0.2154, 0.2774, 0.6297], ["Be", 0.2465, 0.9791, 0.7852], ["Y", 0.6324, 0.0919, 0.6831], ["O", 0.9783, 0.6813, 0.7567], ["O", 0.4178, 0.7722, 0.7409], ["O", 0.7668, 0.2884, 0.8787], ["O", 0.2716, 0.3066, 0.472], ["O", 0.168, 0.0594, 0.819], ["O", 0.0503, 0.5562, 0.553], ["Y", 0.5665, 0.2517, 0.886], ["Y", 0.8246, 0.7474, 0.8161], ["Be", 0.7206, 0.9221, 0.7538], ["Y", 0.4407, 0.0206, 0.6087], ["Be", 0.5078, 0.5433, 0.5191], ["O", 0.4751, 0.2109, 0.6383], ["O", 0.0794, 0.9373, 0.6913], ["O", 0.9589, 0.3702, 0.6614], ["O", 0.7998, 0.5351, 0.8158], ["Be", 0.1327, 0.7082, 0.7567], ["O", 0.3274, 0.1354, 0.558], ["Y", 0.2201, 0.7363, 0.8355], ["Y", 0.0886, 0.0845, 0.6451], ["O", 0.1802, 0.8645, 0.8858], ["Y", 0.503, 0.8126, 0.8022], ["O", 0.8861, 0.3833, 0.9855], ["O", 0.3496, 0.4188, 0.6895], ["O", 0.7596, 0.7992, 0.4729], ["O", 0.6329, 0.5713, 0.5389], ["O", 0.4965, 0.2319, 0.9534], ["Y", 0.306, 0.4731, 0.6259], ["Y", 0.7464, 0.9978, 0.4854], ["Be", 0.0427, 0.0752, 0.8387], ["O", 0.5915, 0.057, 0.8643], ["O", 0.8144, 0.0308, 0.5474], ["O", 0.2837, 0.0632, 0.7431], ["O", 0.3678, 0.8676, 0.4502], ["Y", 0.4612, 0.1498, 0.7794], ["O", 0.5144, 0.0361, 0.479], ["Y", 0.3194, 0.2163, 0.6893], ["O", 0.7456, 0.9249, 0.7019], ["Y", 0.3352, 0.7996, 0.5258], ["O", 0.0133, 0.5196, 0.4745], ["O", 0.563, 0.2494, 0.5592], ["O", 0.4688, 0.8414, 0.574], ["Y", 0.5363, 0.651, 0.5956], ["O", 0.1126, 0.3531, 0.8333], ["Y", 0.2761, 0.8901, 0.7038], ["O", 0.3369, 0.2379, 0.8812], ["O", 0.9573, 0.467, 0.8891], ["Y", 0.8423, 0.5561, 0.5316], ["Y", 0.5646, 0.404, 0.6802], ["Y", 0.5738, 0.7705, 0.6964], ["O", 0.4781, 0.4617, 0.4789], ["O", 0.384, 0.8801, 0.9856], ["O", 0.5596, 0.4603, 0.8806], ["O", 0.5243, 0.3077, 0.8172], ["O", 0.6346, 0.0307, 0.7713], ["O", 0.0758, 0.1737, 0.5759], ["Y", 0.4683, 0.6342, 0.8915], ["Y", 0.9655, 0.2672, 0.8829], ["O", 0.8524, 0.9257, 0.7789], ["Y", 0.7712, 0.0641, 0.8244], ["O", 0.6551, 0.7024, 0.8614], ["O", 0.5023, 0.4361, 0.6116], ["O", 0.2148, 0.4786, 0.9586], ["O", 0.1839, 0.8413, 0.7749], ["Y", 0.7592, 0.5031, 0.8882], ["O", 0.8625, 0.7226, 0.5686], ["O", 0.1869, 0.5909, 0.7863], ["O", 0.2742, 0.0294, 0.6488], ["O", 0.8118, 0.8997, 0.8659], ["O", 0.4388, 0.6437, 0.6581], ["O", 0.1218, 0.5564, 0.6325], ["O", 0.1255, 0.1278, 0.4455], ["O", 0.9491, 0.1631, 0.8167], ["O", 0.7158, 0.1922, 0.4699], ["O", 0.4335, 0.8281, 0.8722], ["Y", 0.7443, 0.2082, 0.5814], ["O", 0.7004, 0.0024, 0.9529], ["O", 0.3774, 0.9717, 0.8096], ["O", 0.4371, 0.6075, 0.8132], ["O", 0.0341, 0.7253, 0.9545], ["O", 0.0166, 0.0656, 0.8857], ["O", 0.7318, 0.2693, 0.6525], ["O", 0.2699, 0.5741, 0.8775], ["O", 0.6712, 0.7812, 0.7655], ["Be", 0.7871, 0.6417, 0.6514], ["Y", 0.63, 0.8876, 0.9012], ["Y", 0.3525, 0.5785, 0.7352], ["Y", 0.0241, 0.5638, 0.6934], ["Be", 0.0153, 0.3165, 0.7023], ["Y", 0.4324, 0.2188, 0.5088], ["O", 0.1605, 0.845, 0.5525], ["O", 0.5545, 0.5231, 0.7357], ["Y", 0.9319, 0.8496, 0.7177], ["Y", 0.9906, 0.8771, 0.9029], ["O", 0.5397, 0.7375, 0.9495], ["O", 0.2617, 0.0579, 0.9511], ["Y", 0.0432, 0.3858, 0.5938], ["O", 0.3726, 0.3678, 0.9986], ["O", 0.977, 0.9375, 0.6073], ["O", 0.6219, 0.6213, 0.4429], ["O", 0.954, 0.9907, 0.4751], ["Y", 0.0455, 0.7215, 0.5954], ["O", 0.3024, 0.303, 0.7736], ["Y", 0.004, 0.5069, 0.8042], ["O", 0.5197, 0.2265, 0.719], ["O", 0.7562, 0.5091, 0.664], ["Y", 0.0979, 0.5777, 0.9137]]}, "definitions": "The barrier for holes is the channel's valence edge less the insulator's, and that for electrons is the insulator's conduction edge less the channel's. By our own rule, the glass's valence edge passes over one filled level for every 20 anions, which in oxides usually puts it 0.2 to 0.7 eV under the highest, and with nitrogen can put it further. Its conduction edge passes over up to as many empty levels that are spread over fewer than ten atoms.", "run_times": ["r²SCAN and HSE06 on the channel's crystal in our DFT code (8 atoms): 26 s on 16 vCPUs (Intel Xeon).", "melt, quench and vibrations of the glass with PET-MAD, 6 runs (108 atoms): 1,020 to 1,304 s each on 4 vCPUs (Intel Xeon).", "r²SCAN relaxation of the glass in our DFT code, 6 runs (108 atoms): 261 to 373 s each on 16 vCPUs (Intel Xeon).", "levels of the glass in our DFT code, once with HSE06 and twice with dielectric-dependent PBE0, 6 runs (108 atoms): 363 to 672 s each on 16 vCPUs (AMD EPYC, Intel Xeon).", "melt and quench of the insulator on the channel with PET-MAD, 10 runs (224 atoms): 457 to 1,661 s each on 16 vCPUs (AMD EPYC, Intel Xeon).", "r²SCAN relaxation of the stack in our DFT code, 10 runs (224 atoms): 122 to 315 s each on 16 vCPUs (AMD EPYC, Intel Xeon)."]}